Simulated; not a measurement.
{"formula": "PaHf2Se6", "space_group": "C2/m", "property": "electric field gradients and quadrupole couplings", "method": {"name": "r²SCAN+rVV10", "program": "dft", "known_error": "In our tests on 74 crystals, none a known magnet or with a U, 83 quadrupole couplings lay typically 10% from the measured ones, but small ones can be far off, and in four salts with nearly degenerate d orbitals Fe's Mössbauer splittings were mostly 1.6 to 3 times too large."}, "notes": ["The gradients are for atoms at rest. Vzz is the tensor's principal value of largest size. A coupling is the size of eQVzz/h, for the isotope's tabulated quadrupole moment Q (Stone, IAEA, INDC(NDS)-0833, 2021). A site's number counts its element's sites in the structure's order.", "Spin–orbit coupling is left out, which can move the gradients at and beside Pa and Hf. In our tests it moved some heavy elements' by next to nothing, and Bi's in Bi₂Se₃ by over half.", "The gradients are those of the magnetic state, whose order, uneven filling of the orbitals or slight distortion can give a site a gradient or an asymmetry that the structure's symmetry forbids. Where it makes a site's atoms differ, the largest is given. An NQR line leaves out the hyperfine field of that order, which would split it.", "The remaining notes are on the crystal's structure and ground state.", "Few compounds of Pa have been made, so a missing competing phase is likelier than usual.", "A partly filled 5f shell has several states in r²SCAN, and a calculation can end in one that is up to 0.1 eV per atom above the lowest, with another gap and another ranking of the magnetic orders.", "r²SCAN puts the filled 5f levels of protactinium too high and the empty ones too low, which can close a gap, and then makes its magnetic order unreliable.", "r²SCAN+rVV10 can give a metal moments that are too large, or that the real one lacks, and can choose the wrong order."], "caution": "Some of these results are doubtful; see the notes after them.", "values": {"sites": {"Pa": {"Vzz_1e21_V_per_m2": null}, "Hf": {"Vzz_1e21_V_per_m2": -4.98, "asymmetry": 0.41, "Vzz_axis": "at 25° to its shortest bond (to Se)", "isotope": "177Hf", "quadrupole_coupling_size_MHz": 406, "highest_NQR_line_MHz": 85.5}, "Se1": {"Vzz_1e21_V_per_m2": -4.42, "asymmetry": 0.65}, "Se2": {"Vzz_1e21_V_per_m2": -1.35, "asymmetry": 0.86}, "Se3": {"Vzz_1e21_V_per_m2": 4.94, "asymmetry": 0.68}}}, "structure": {"cell": {"a": 16.809, "b": 3.837, "c": 7.784, "beta": 102.38}, "sites": [["Pa", "2a", 0, 0, 0], ["Hf", "4i", 0.3296, 0, 0.6552], ["Se", "4i", 0.172, 0, 0.1019], ["Se", "4i", 0.168, 0, 0.5842], ["Se", "4i", 0.492, 0, 0.7303]], "relaxed_in": "r²SCAN+rVV10", "starting_structure": "a calculated one from the Alexandria database"}, "ground_state": {"method": "r²SCAN+rVV10", "program": "dft", "energy_above_hull_meV_per_atom": 61, "magnetic_order": "ferromagnetic", "kind_of_order_is_decided_in_this_method": false}, "notes_on_the_results": {"notes": ["In 10²¹ V/m², Vzz comes out as +26.2 (asymmetry 0.08) at Pa. That isn't given as a value, since the f shell may be partly filled, and this calculation can't be relied on for which of its orbitals are filled.", "At Se1, Se2 and Se3, a coarser mesh of k-points may change the gradient by up to a quarter, or by 0.04 × 10²¹ V/m² where it is small.", "Where the asymmetry is near 1, Vzz's sign and axis say little.", "The remaining notes are on the crystal's structure and ground state.", "The ground state's moments on protactinium are the spins alone, without the orbital moments that spin–orbit coupling brings. The real moments on protactinium, and their order, may be quite different, or they may vanish.", "The magnetic order is undecided, since the lowest states are too close to rank with confidence."]}, "run_times": {"this_property": ["r²SCAN+rVV10 single point with electric field gradients, 2 runs (9 atoms, spin-polarised): 4.9 min (1,728 k-points) and 6.8 min (864 k-points) on 16 vCPUs (Intel Xeon)."]}}